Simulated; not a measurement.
{"formula": "Mn3Fe9C4", "space_group": "P1", "property": "plasma frequency and Fermi velocity", "method": {"name": "r²SCAN", "program": "The DFT code and BoltzTraP2 26.3.1", "known_error": "In our tests on 28 metals, its plasma frequencies missed the measured ones by 13% in the median and were mostly too high, most of all in the magnets Fe and FeSn, at 1.7 and 2.6 times the measured."}, "notes": ["BoltzTraP2 interpolated the bands from 1766 irreducible k-points. The sums over the Fermi surface are at 300 K, without spin–orbit coupling. The plasma frequency is Drude's, unscreened. All electrons are taken to have one mean free path λ, which isn't calculated. Correlations that make electrons heavier are left out.", "These are the figures of the magnetic order that is given, and can change much with that order.", "The remaining notes are on the crystal's structure and ground state.", "r²SCAN puts the magnetic metals Cr, Fe and Co too low in energy beside many of their compounds, so one that has been made can seem unstable, most of all where that element is among its competing phases.", "r²SCAN can give a metal moments that are too large, or that the real one lacks, and can choose the wrong order."], "structure": {"cell": {"a": 4.686, "b": 5.162, "c": 6.585, "alpha": 90.02, "beta": 85.82, "gamma": 90.06}, "sites": [["Mn", "1a", 0, 0, 0], ["Mn", "1a", 0.1864, 0.503, 0.6338], ["Mn", "1a", 0.6918, 0.6513, 0.5029], ["Fe", "1a", 0.1691, 0.4924, 1.0043], ["Fe", "1a", 0.1857, 0.7812, 0.3033], ["Fe", "1a", 0.5086, 0.8658, 0.8372], ["Fe", "1a", 0.5104, 0.1538, 0.144], ["Fe", "1a", 0.5101, 0.1356, 0.5115], ["Fe", "1a", 0.6823, 0.6347, 0.1299], ["Fe", "1a", 0.6642, 0.3606, 0.8157], ["Fe", "1a", 1.0241, 0.2799, 0.3234], ["Fe", "1a", 1.0112, 1, 0.6252], ["C", "1a", 0.2836, 0.193, 0.808], ["C", "1a", 0.4062, 0.4535, 0.3433], ["C", "1a", 0.7983, 0.949, 0.308], ["C", "1a", 0.8854, 0.6927, 0.8136]], "relaxed_in": "r²SCAN", "starting_structure": "a calculated one from the Alexandria database"}, "values": {"plasma_frequency_eV": 2.42, "rms_fermi_velocity_1e5_m_per_s": 2.46, "resistivity_times_mean_free_path_1e-16_ohm_m2": 23.6, "lowest_plasma_frequency_eV": 2.32, "highest_plasma_frequency_eV": 2.48, "resistivity_times_mean_free_path_along_best_axis_1e-16_ohm_m2": 20.7, "resistivity_times_mean_free_path_along_worst_axis_1e-16_ohm_m2": 25.8, "spin_polarisation_of_current_percent": 57}, "ground_state": {"method": "r²SCAN", "program": "dft", "energy_above_hull_meV_per_atom": 147, "magnetic_order": "ferromagnetic"}, "notes_on_the_results": {"notes": ["The plasma frequency is 2.48 eV at 13° from the normal to the ac plane, 2.45 at 10° from [10−1] and 2.32 at 16° from [101], with a root mean square of 2.42.", "The resistivity times λ is 20.7 × 10⁻¹⁶ Ω m² at 7° from the normal to the ac plane, 24.9 at 22° from the normal to the bc plane and 25.8 at 14° from [101], with a harmonic mean of 23.6.", "The mean plasma frequency is 2.15 eV for the majority spin and 1.12 eV for the minority spin, which add in squares. In these sums the two spins have 0.15 and 0.22 states per eV and atom, with root-mean-square velocities of 3.38 and 1.49 × 10⁵ m/s. With one relaxation time, the current's spin polarisation is 57%, in favour of the majority spin."]}, "run_times": {"this_property": ["r²SCAN single point with band energies, 14 runs (16 atoms, 540 k-points, spin-polarised): from 74 s (bands at 160 k-points) to 3.5 min (bands at 294 k-points) on 16 vCPUs, summing to 32 min.", "BoltzTraP2, band interpolation and Boltzmann transport, 3 runs (16 atoms, 15 bands): from 6 s (242 irreducible k-points) to 20 s (1,766 irreducible k-points) on 4 vCPUs (AMD EPYC), summing to 33 s.", "Together these used 8.5 vCPU-hours."]}}